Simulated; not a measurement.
{"formula": "Zr2NbFe5B2", "space_group": "P4/mbm", "property": "electric field gradients and quadrupole couplings", "method": {"name": "r²SCAN", "program": "dft", "known_error": "In our tests on 74 crystals, 83 quadrupole couplings of various elements lay typically 10% from the measured ones, and within 25% four times in five, though small ones can be far off."}, "notes": ["The gradients are for atoms at rest. Vzz is the tensor's principal value of largest size. A coupling is the size of eQVzz/h, for the isotope's tabulated quadrupole moment Q (Stone, IAEA, INDC(NDS)-0833, 2021). A site's number counts its element's sites in the structure's order.", "The remaining notes are on the crystal's structure and ground state.", "r²SCAN puts the magnetic metals Cr, Fe and Co too low in energy beside many of their compounds, so one that has been made can seem unstable, most of all where that element is among its competing phases."], "caution": "Some of these results are doubtful; see the notes after them.", "values": {"sites": {"Zr": {"Vzz_1e21_V_per_m2": 7.62, "asymmetry": 0.33, "isotope": "91Zr", "quadrupole_coupling_size_MHz": 32.4, "highest_NQR_line_MHz": 9.54}, "Nb": {"Vzz_1e21_V_per_m2": -0.72, "asymmetry": 0.0, "isotope": "93Nb", "quadrupole_coupling_size_MHz": 5.56, "highest_NQR_line_MHz": 0.927}, "Fe1": {"Vzz_1e21_V_per_m2": 5.69, "asymmetry": 0.47}, "Fe2": {"Vzz_1e21_V_per_m2": 2.34, "asymmetry": 0.77}, "B": {"Vzz_1e21_V_per_m2": -0.02}}}, "structure": {"cell": {"a": 8.92, "c": 2.977}, "sites": [["Zr", "4g", 0.1747, 0.6747, 0], ["Nb", "2a", 0, 0, 0], ["Fe", "2c", 0, 0.5, 0.5], ["Fe", "8j", 0.0695, 0.2221, 0.5], ["B", "4g", 0.3806, 0.8806, 0]], "relaxed_in": "r²SCAN", "starting_structure": "a guess, made by putting other elements into a known structure and scaling its cell"}, "ground_state": {"method": "r²SCAN", "program": "dft", "energy_above_hull_meV_per_atom": 217, "magnetic_order": "none"}, "notes_on_the_results": {"notes": ["By Löwdin's projections, B's p orbital along the axis of Vzz holds 0.97 electrons, and the two across it 0.92 each on average. These counts move charge from anions to cations, so they compare only between sites with like neighbours, and to about 0.03 electron. In our tests an imbalance of under 0.2 electron followed the gradient poorly.", "At Zr, Nb, Fe1 and Fe2, a coarser mesh of k-points may change the gradient by up to a quarter, or by 0.04 × 10²¹ V/m² where it is small.", "At B the asymmetry comes out as 0.53, with Vzz at right angles to c, and 11B's coupling and highest NQR line as 0.015 and 0.008 MHz. Only Vzz is given as a value, and it shows only that the gradient is near zero, since in a metal so small a one may be mostly the k-mesh's noise."]}, "run_times": {"this_property": ["r²SCAN single point with electric field gradients (20 atoms, 750 k-points): 22 s on 16 vCPUs (AMD EPYC).", "r²SCAN single point with electric field gradients (20 atoms, 352 k-points): 63 s on 4 vCPUs (Intel Xeon).", "r²SCAN single point (20 atoms, 352 k-points): 96 s on 4 vCPUs (Intel Xeon).", "Together these used 16 vCPU-minutes."]}}